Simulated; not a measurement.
{"series": "On surfaces of Al₂O₃ that end in a halide, Al(C₂H₅)₃ hands one C₂H₅ to a metal atom, and leaves with one of the surface's halogen atoms", "what_changes": "the face or the site", "about": "These values are gathered from the members' own records, and the series may have further members that aren't given here. A pair of members is compared in the methods that have both. The methods disagree on it if two put it in opposite orders, each by more than any stated margin, and it's otherwise too close to tell if one is within that margin. Signs are counted likewise. A percentage is null where the mean size is within the margin. Agreement between methods doesn't show that they're right.", "quantities": [{"quantity": "the largest rise on the whole way from the reactants to the products, any desorption included, in eV", "methods_and_checks": ["A model of a step in thermal atomic layer etching. Materials and reagents are varied systematically, so this pair needn't be a known or workable etch. A star marks what is bound to the surface. Each gas is the one written molecule, though some would condense or form dimers, as those of Al and Ga do strongly. Plane-wave PAW DFT on slabs in the DFT code, with no zero-point terms. A learned potential proposed the structures, r²SCAN+rVV10 converged them, and any other method is a single point on those. This sort missed our check against the temperatures at which chlorosilanes begin to exchange Cl for F on fluoride powders, which tests only an order. Over 14 cases, the path's highest point over the free reagent in r²SCAN+rVV10 put 16 of 22 like pairs (73%) in the measured order, where the mark was 75% and chance gives 50%. No other reagent or sort of surface was tested. Si(CH₃)₄, which doesn't react, lay above SiCl₄ on 5 of the 5 fluorides that have both values, where the mark was 5 of 6. No single step's measured barrier was found. RPBE has no dispersion term, so can put a state that dispersion binds, as it does a large adsorbed molecule, far too high. The methods' agreement is therefore also counted without it. A search with twice the effort and another seed led DFT to a highest saddle or a product over 0.1 eV lower in 8 of 28 repeated cases (by up to 1.19 eV), and to another sort of outcome in 3. On bare oxides alone, it found a lower one in 4 of 7. "], "members": [{"member": "amorphous Al₂O₃ with 7.2 F per nm²", "note": "F* + Al(C₂H₅)₃ → C₂H₅* + AlF(C₂H₅)₂. Al goes to a terminal F of the same Al atom. The Al–F bond is already made at the path's start, and its forming may have a barrier. The path starts after a move of one of the surface's F, whose barrier is unknown. In r²SCAN+rVV10 this path's own products lie 0.9 eV above the saddle. No path was converged up to one of its minima, so a higher saddle may lie there. It's on the prepared surface, which can rebuild to a lower form. In r²SCAN+rVV10 it is the leaving molecule's desorption (with any later settling of the surface), after the exchange, from the most strongly bound state that a separate search found, into which no path was calculated. Along the path alone it's 1.51 eV. It runs up to products 0.1 eV above their lowest form. Its own record lists a doubt.", "r²SCAN+rVV10": 1.87, "HSE06-D3(BJ)": 1.86, "rev-vdW-DF2": 1.65, "RPBE": 0.9, "ωB97M-V": 1.82}, {"member": "fluorinated α-Al₂O₃(0001), with 10.2 F per nm²", "note": "F* + Al(C₂H₅)₃ → C₂H₅* + AlF(C₂H₅)₂. Al goes to a terminal F of the same Al atom. The Al–F bond is already made at the path's start, and its forming may have a barrier. In r²SCAN+rVV10 this path's own products lie 0.9 eV above the saddle. It's on the prepared surface, which can rebuild to a lower form. In r²SCAN+rVV10 it is the leaving molecule's desorption (with any later settling of the surface), after the exchange, from the most strongly bound state that a separate search found, into which no path was calculated. Along the path alone it's 1.27 eV. Its own record lists a doubt.", "r²SCAN+rVV10": 2.13, "HSE06-D3(BJ)": 2.05, "rev-vdW-DF2": 1.78, "RPBE": 0.76, "ωB97M-V": 2.08}, {"member": "fluorinated α-Al₂O₃(0001), with 15.3 F per nm²", "note": "F* + Al(C₂H₅)₃ → C₂H₅* + AlF(C₂H₅)₂. Al goes to a bridging F of the same Al atom. The path also pulls the metal atom from its site. In r²SCAN+rVV10 this path's own products lie 1.2 eV above the saddle. Its path ends far above the lowest product."}], "agreement": {"margin": 0.03, "all methods but RPBE": {"on_each_member's_sign": {"agree": 2, "disagree": 0}, "on_each_pair's_order": {"agree": 1, "disagree": 0}}, "all methods": {"on_each_member's_sign": {"agree": 2, "disagree": 0}, "on_each_pair's_order": {"agree": 0, "disagree": 1}}, "HSE06-D3(BJ) against r²SCAN+rVV10": {"on_each_member's_sign": {"agree": 2, "disagree": 0}, "on_each_pair's_order": {"agree": 1, "disagree": 0}, "mean_difference": -0.045, "mean_absolute_difference_as_percent_of_the_mean_size": 2.3, "mean_absolute_difference_in_changes_between_members_as_percent_of_their_mean_size": 26.9}, "rev-vdW-DF2 against r²SCAN+rVV10": {"on_each_member's_sign": {"agree": 2, "disagree": 0}, "on_each_pair's_order": {"agree": 1, "disagree": 0}, "mean_difference": -0.285, "mean_absolute_difference_as_percent_of_the_mean_size": 14.3, "mean_absolute_difference_in_changes_between_members_as_percent_of_their_mean_size": 50.0}, "ωB97M-V against r²SCAN+rVV10": {"on_each_member's_sign": {"agree": 2, "disagree": 0}, "on_each_pair's_order": {"agree": 1, "disagree": 0}, "mean_difference": -0.05, "mean_absolute_difference_as_percent_of_the_mean_size": 2.5, "mean_absolute_difference_in_changes_between_members_as_percent_of_their_mean_size": 0.0}, "RPBE against r²SCAN+rVV10": {"on_each_member's_sign": {"agree": 2, "disagree": 0}, "on_each_pair's_order": {"agree": 0, "disagree": 1}, "mean_difference": -1.17, "mean_absolute_difference_as_percent_of_the_mean_size": 58.5, "mean_absolute_difference_in_changes_between_members_as_percent_of_their_mean_size": 153.8}}}, {"quantity": "the adsorption energy, in eV", "methods_and_checks": ["A model of a step in thermal atomic layer etching. Materials and reagents are varied systematically, so this pair needn't be a known or workable etch. A star marks what is bound to the surface. Each gas is the one written molecule, though some would condense or form dimers, as those of Al and Ga do strongly. Plane-wave PAW DFT on slabs in the DFT code, with no zero-point terms. A learned potential proposed the structures, r²SCAN+rVV10 converged them, and any other method is a single point on those. This sort missed our check against the temperatures at which chlorosilanes begin to exchange Cl for F on fluoride powders, which tests only an order. Over 14 cases, the path's highest point over the free reagent in r²SCAN+rVV10 put 16 of 22 like pairs (73%) in the measured order, where the mark was 75% and chance gives 50%. No other reagent or sort of surface was tested. Si(CH₃)₄, which doesn't react, lay above SiCl₄ on 5 of the 5 fluorides that have both values, where the mark was 5 of 6. No single step's measured barrier was found. RPBE has no dispersion term, so can put a state that dispersion binds, as it does a large adsorbed molecule, far too high. The methods' agreement is therefore also counted without it. A search with twice the effort and another seed led DFT to a highest saddle or a product over 0.1 eV lower in 8 of 28 repeated cases (by up to 1.19 eV), and to another sort of outcome in 3. On bare oxides alone, it found a lower one in 4 of 7. "], "members": [{"member": "amorphous Al₂O₃ with 7.2 F per nm²", "note": "F* + Al(C₂H₅)₃ → C₂H₅* + AlF(C₂H₅)₂. The gas is bound as an adduct, by its Al to the surface's F. It's on the prepared surface, which can rebuild to a lower form. Its own record lists a doubt.", "r²SCAN+rVV10": -1.8, "HSE06-D3(BJ)": -1.88, "rev-vdW-DF2": -1.63, "RPBE": -0.54, "ωB97M-V": -1.78}, {"member": "fluorinated α-Al₂O₃(0001), with 10.2 F per nm²", "note": "No reliable value was found."}, {"member": "fluorinated α-Al₂O₃(0001), with 15.3 F per nm²", "note": "F* + Al(C₂H₅)₃ → C₂H₅* + AlF(C₂H₅)₂. Its own record lists a doubt.", "r²SCAN+rVV10": -0.56, "HSE06-D3(BJ)": -0.69, "rev-vdW-DF2": -0.49, "RPBE": 0.38, "ωB97M-V": -0.62}], "agreement": {"margin": 0.03, "all methods but RPBE": {"on_each_member's_sign": {"agree": 2, "disagree": 0}, "on_each_pair's_order": {"agree": 1, "disagree": 0}}, "all methods": {"on_each_member's_sign": {"agree": 1, "disagree": 1}, "on_each_pair's_order": {"agree": 1, "disagree": 0}}, "HSE06-D3(BJ) against r²SCAN+rVV10": {"on_each_member's_sign": {"agree": 2, "disagree": 0}, "on_each_pair's_order": {"agree": 1, "disagree": 0}, "mean_difference": -0.105, "mean_absolute_difference_as_percent_of_the_mean_size": 8.9, "mean_absolute_difference_in_changes_between_members_as_percent_of_their_mean_size": 4.0}, "rev-vdW-DF2 against r²SCAN+rVV10": {"on_each_member's_sign": {"agree": 2, "disagree": 0}, "on_each_pair's_order": {"agree": 1, "disagree": 0}, "mean_difference": 0.12, "mean_absolute_difference_as_percent_of_the_mean_size": 10.2, "mean_absolute_difference_in_changes_between_members_as_percent_of_their_mean_size": 8.1}, "ωB97M-V against r²SCAN+rVV10": {"on_each_member's_sign": {"agree": 2, "disagree": 0}, "on_each_pair's_order": {"agree": 1, "disagree": 0}, "mean_difference": -0.02, "mean_absolute_difference_as_percent_of_the_mean_size": 3.4, "mean_absolute_difference_in_changes_between_members_as_percent_of_their_mean_size": 6.5}, "RPBE against r²SCAN+rVV10": {"on_each_member's_sign": {"agree": 1, "disagree": 1}, "on_each_pair's_order": {"agree": 1, "disagree": 0}, "mean_difference": 1.1, "mean_absolute_difference_as_percent_of_the_mean_size": 93.2, "mean_absolute_difference_in_changes_between_members_as_percent_of_their_mean_size": 25.8}}}, {"quantity": "the reaction energy, in eV", "methods_and_checks": ["A model of a step in thermal atomic layer etching. Materials and reagents are varied systematically, so this pair needn't be a known or workable etch. A star marks what is bound to the surface. Each gas is the one written molecule, though some would condense or form dimers, as those of Al and Ga do strongly. Plane-wave PAW DFT on slabs in the DFT code, with no zero-point terms. A learned potential proposed the structures, r²SCAN+rVV10 converged them, and any other method is a single point on those. This sort missed our check against the temperatures at which chlorosilanes begin to exchange Cl for F on fluoride powders, which tests only an order. Over 14 cases, the path's highest point over the free reagent in r²SCAN+rVV10 put 16 of 22 like pairs (73%) in the measured order, where the mark was 75% and chance gives 50%. No other reagent or sort of surface was tested. Si(CH₃)₄, which doesn't react, lay above SiCl₄ on 5 of the 5 fluorides that have both values, where the mark was 5 of 6. No single step's measured barrier was found. RPBE has no dispersion term, so can put a state that dispersion binds, as it does a large adsorbed molecule, far too high. The methods' agreement is therefore also counted without it. A search with twice the effort and another seed led DFT to a highest saddle or a product over 0.1 eV lower in 8 of 28 repeated cases (by up to 1.19 eV), and to another sort of outcome in 3. On bare oxides alone, it found a lower one in 4 of 7. "], "members": [{"member": "amorphous Al₂O₃ with 7.2 F per nm²", "note": "F* + Al(C₂H₅)₃ → C₂H₅* + AlF(C₂H₅)₂. It's on the prepared surface, which can rebuild to a lower form. The surface after is in the lowest form that was found with the ligand on that atom, and not the path's own. In that form the metal atom has moved by 2.9 Å, and the value includes that. Its own record lists a doubt.", "r²SCAN+rVV10": -0.4, "rev-vdW-DF2": -0.61, "RPBE": -0.65, "HSE06-D3(BJ)": -0.42, "ωB97M-V": -0.55}, {"member": "fluorinated α-Al₂O₃(0001), with 10.2 F per nm²", "note": "F* + Al(C₂H₅)₃ → C₂H₅* + AlF(C₂H₅)₂. It's on the prepared surface, which can rebuild to a lower form. Its own record lists a doubt.", "r²SCAN+rVV10": -0.5, "HSE06-D3(BJ)": -0.56, "rev-vdW-DF2": -0.54, "RPBE": -0.34, "ωB97M-V": -0.55}, {"member": "fluorinated α-Al₂O₃(0001), with 15.3 F per nm²", "note": "F* + Al(C₂H₅)₃ → C₂H₅* + AlF(C₂H₅)₂. The surface after is in the lowest form that was found with the ligand on that atom, and not the path's own. Its own record lists a doubt.", "r²SCAN+rVV10": 1.01, "rev-vdW-DF2": 0.93, "RPBE": 1.25, "HSE06-D3(BJ)": 0.91, "ωB97M-V": 0.95}], "agreement": {"margin": 0.03, "all methods but RPBE": {"on_each_member's_sign": {"agree": 3, "disagree": 0}, "on_each_pair's_order": {"agree": 2, "disagree": 1}}, "all methods": {"on_each_member's_sign": {"agree": 3, "disagree": 0}, "on_each_pair's_order": {"agree": 2, "disagree": 1}}, "rev-vdW-DF2 against r²SCAN+rVV10": {"on_each_member's_sign": {"agree": 3, "disagree": 0}, "on_each_pair's_order": {"agree": 2, "disagree": 1}, "mean_difference": -0.11, "mean_absolute_difference_as_percent_of_the_mean_size": 17.3, "mean_absolute_difference_in_changes_between_members_as_percent_of_their_mean_size": 11.3}, "HSE06-D3(BJ) against r²SCAN+rVV10": {"on_each_member's_sign": {"agree": 3, "disagree": 0}, "on_each_pair's_order": {"agree": 3, "disagree": 0}, "mean_difference": -0.06, "mean_absolute_difference_as_percent_of_the_mean_size": 9.4, "mean_absolute_difference_in_changes_between_members_as_percent_of_their_mean_size": 5.3}, "ωB97M-V against r²SCAN+rVV10": {"on_each_member's_sign": {"agree": 3, "disagree": 0}, "on_each_pair's_order": {"agree": 2, "disagree": 0, "too_close_to_tell": 1}, "mean_difference": -0.0867, "mean_absolute_difference_as_percent_of_the_mean_size": 13.6, "mean_absolute_difference_in_changes_between_members_as_percent_of_their_mean_size": 6.6}, "RPBE against r²SCAN+rVV10": {"on_each_member's_sign": {"agree": 3, "disagree": 0}, "on_each_pair's_order": {"agree": 2, "disagree": 1}, "mean_difference": 0.05, "mean_absolute_difference_as_percent_of_the_mean_size": 34.0, "mean_absolute_difference_in_changes_between_members_as_percent_of_their_mean_size": 32.5}}}]}